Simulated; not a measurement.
{"formula": "SrY12Ni6", "space_group": "Im-3", "property": "optical response and colour of a metal", "method": {"name": "r²SCAN", "program": "dft", "known_error": "In our tests on 21 metals, its reflectance near 633 nm missed the measured one by 4 percentage points in the median, but by 19 to 28 in copper, TiN and AuAl₂, and in an earlier test by 38 in VN."}, "notes": ["The spectrum is that of independent particles, without local fields or spin–orbit coupling. The free electrons' damping isn't calculated, but taken as 0.1 eV. The transitions between bands are smeared by 0.1 eV, and their lifetimes, which would smooth peaks and dips, are left out.", "A reflectance is a flat surface's at normal incidence, and the colour is that of its mirror reflection in daylight. They and ε are means over polarisations. The film is free-standing and has that mean ε, and the sunlight is AM1.5G. The sphere is far smaller than the wavelength, and a value for a range is a mean over photon energy. The dip is the lowest clear local minimum from 390 to 750 nm, and its place is only rough.", "The lowest plasmon is taken as the first energy at which ε₁ rises through zero with an ε₂ under 2, or under 5 if that zero is sharp. The strongest peak of energy loss can lie far higher. Over 8 eV ε₁ often grazes zero, so the plasmon can be many eV wide, and another zero could have counted. Its energy hasn't been tested against measurement."], "values": {"unscreened_plasma_energy_of_free_electrons_eV": 1.03, "lowest_plasmon_eV": 11.71, "interband_onset_eV": null, "reflectance_percent": {"450 nm": 55, "550 nm": 55, "633 nm": 57, "650 nm": 55}, "permittivity_at_633_nm": {"ε1": -2.0, "ε2": 21}, "dip_in_reflectance": {"wavelength_nm": 690, "reflectance_percent": 54}, "interband_ε2": {"0.5 eV": 84, "0.75 eV": 45, "1 eV": 42, "1.25 eV": 28, "1.5 eV": 23, "2 eV": 21, "3 eV": 9.7, "5 eV": 4.3}, "plasmonic_quality_−ε1/ε2_at_633_nm": 0.09, "colour_CIELAB": {"L*": 80, "a*": 2, "b*": 1, "C*": 2}, "sunlight_absorbed_by_an_opaque_piece_percent": 42, "daylight_through_a_10_nm_film_percent": 26, "absorption_of_a_small_sphere_in_water_um2_per_um3": {"400 to 700 nm": 19, "700 to 1350 nm": 5.6}, "mean_interband_ε2_from_800_to_2500_nm": 40}, "structure": {"cell": {"a": 9.988}, "sites": [["Y", "24g", 0, 0.1874, 0.3182], ["Sr", "2a", 0, 0, 0], ["Ni", "12e", 0.1207, 0, 0.5]], "relaxed_in": "r²SCAN", "starting_structure": "a guess, made by putting other elements into a known structure and scaling its cell"}, "ground_state": {"method": "r²SCAN", "program": "dft", "energy_above_hull_meV_per_atom": 76, "magnetic_order": "none"}, "notes_on_the_results": {"notes": ["The mean ε₁ first rises through zero at 0.67 eV, but with an ε₂ of 51 that is too damped to count as a plasmon. The lowest zero that is sharp, or has little loss, is the plasmon at 11.71 eV.", "The mean ε₂ of the transitions between bands is already over 1 at 0.3 eV, the lowest energy that is looked at, so no onset is given. A clear window, in which it stays under 1 just above the plasmon, is looked for only where the plasmon lies under 5 eV.", "The absorption of a small sphere of it in water has no strong, clear peak between 0.5 and 5 eV, but rises to 111 μm² per μm³ by 5 eV. The sphere's plasmon needs ε₁ near −3.5 and a small ε₂."]}, "run_times": {"this_property": ["r²SCAN single point with independent-particle optics (19 atoms, 5×5×5 k-mesh, 358 bands, k·p interpolation between the k-points): 6.3 min on 4 vCPUs (Intel Xeon)."]}}